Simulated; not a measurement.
{"material": "amorphous SiO₂/largely crystalline HfO₂ with an oxide layer of 50% La and 50% Ta", "family": "dipole layers between amorphous silica and largely crystalline hafnia", "design": {"dopant": "La", "codopant": "Ta", "share": 50}, "added_cations_1e14_per_cm2": {"La": 3.63, "Ta": 3.63}, "method": "Learned potentials made this structure. NEP89 quenched the two films, and PET-MAD relaxed them, and then, with every mass set to 25 u, melted the middle of the stack at 5000 K, held it at 3200 K for 4.5 ps, cooled it to 1400 K in 9 ps and then to 100 K, and relaxed it. r²SCAN at 500 eV (PAW, Γ point, dipole correction) then relaxed it for up to 12 steps, towards 0.12 eV/Å. Atoms tagged 0 stayed where the potentials put them, and those tagged 2 moved as one body. The undoped stacks' and crystalline oxides' values were calculated beforehand in the DFT code, with the same PAW files. A threshold shift is the vacuum step of a blank, which is the same stack with a layer of HfO₂, less this stack's.", "check_against_measurements": "This method missed its check: for six elements, differences between mean shifts were 0.32 V off, where 0.25 was allowed and predicting no change gives 0.44. That supports a large change's direction, and not its size. The other quantities are unchecked.", "limits": "There is no silicon channel, gate metal or fixed charge, and the layer was put at the interface by hand. The potentials have no explicit long-range electrostatics. PET-MAD's energies favour large dipoles more than r²SCAN's do, so it probably exaggerates differences between layers. The slab's free faces can set its gap. The melt's height is fixed by an assumed volume for each oxide, which the added thickness mostly repeats.", "note": "This is one small glass. Its step scatters from glass to glass by 0.6 to 1.2 V, depending on the layer, so only the mean of many is a prediction. A state's shares are as the DFT code divides it among the atoms, and another division would give other shares.", "zero_of_the_shifts": "The blank only adds HfO₂ to HfO₂, which should shift nothing, yet its vacuum step lies 0.26 ± 0.05 V from that of the stack with no layer, for an unknown cause. So the zero of these shifts is unsure by about that much, and those from the blank were mostly more negative than the measured ones.", "threshold_shift_of_all_cells_V": {"mean": -0.384, "standard_error": 0.066, "cells": 128, "mean_from_the_stack_with_no_layer": -0.119}, "r2SCAN": {"vacuum_step_hafnia_less_silica_eV": -2.046, "slab_gap_eV": 3.747, "highest_filled_state_shares": {"O": 0.95, "Si": 0.02, "Hf": 0.01, "Ta": 0.01, "La": 0.01}, "lowest_empty_state_shares": {"O": 0.35, "Si": 0.01, "Hf": 0.04, "Ta": 0.59, "La": 0.01}, "threshold_shift_V": 0.15, "largest_force_left_eV_per_angstrom": 0.064, "dopants": {"La": {"effective_coordination_number": 5.33, "oxygen_bond_angstrom": 2.436, "share_of_its_oxygens_on_Si": 0.39, "share_of_its_oxygens_on_Hf": 0.52}, "Ta": {"effective_coordination_number": 5.56, "oxygen_bond_angstrom": 1.986, "share_of_its_oxygens_on_Si": 0.38, "share_of_its_oxygens_on_Hf": 0.48}}, "Si_O_Si_bridges": 41, "oxygens_on_one_Si": 14, "O_O_bonds": 0}, "structure_from_the_learned_potentials": {"cell_angstrom": [10.5, 10.5, 30.0], "elements": "O O O O Si Si O Si Si Si Si O O Si O O O O Si O O O Si O O O Si Si O Si Si Si Si O O O O Si O O O Si O Si O O O O Si O O O O O O Si Si O Si O O O O O Si O O O O Si O O Hf O O O O O O O O O O O O O O Hf O Hf O Hf O O Hf O O O O O Hf Hf O Hf O O O O O Hf O Hf Hf Hf O Hf O Hf O Hf O O O O O O Hf Hf Hf O Hf O O O Hf Hf Hf O O O O Hf Hf O Ta Ta O O La O Ta O O O O O O La Ta La O O O O O O La O", "tags": "111001101011111101001001001001000101011101111011100000110100111010100101112111121122211222112212121121212222222112221212121211122212112121121112111111111111111111111111", "positions_angstrom": [[1.265, 3.093, 10.442], [0.967, 6.47, 13.63], [2.976, 7.882, 14.829], [1.158, 9.436, 7.46], [10.282, 9.322, 8.266], [7.446, 5.707, 12.358], [4.686, 2.739, 13.353], [3.871, 9.848, 6.774], [3.306, 1.998, 13.751], [7.702, 5.45, 6.726], [3.64, 0.27, 9.621], [2.351, 8.443, 12.34], [1.008, 5.494, 11.271], [0.126, 5.44, 12.639], [4.316, 7.209, 11.088], [6.097, 4.232, 18.788], [6.388, 6.367, 6.526], [8.277, 0.666, 11.054], [8.786, 3.986, 9.119], [4.925, 8.612, 6.604], [10.238, 4.709, 9.099], [4.45, 1.598, 9.096], [5.206, 7.167, 7.287], [7.633, 0.987, 16.639], [5.641, 7.363, 8.852], [8.546, 9.056, 5.686], [1.734, 7.924, 13.774], [4.771, 2.083, 7.582], [7.656, 3.997, 5.991], [1.091, 4.605, 9.916], [1.164, 9.407, 5.848], [3.706, 4.853, 8.182], [9.131, 0.048, 6.089], [4.749, 5.028, 9.463], [3.899, 6.18, 7.247], [8.361, 3.574, 10.586], [9.299, 10.493, 7.719], [5.86, 3.641, 14.036], [6.9, 2.478, 14.622], [9.458, 9.479, 17.243], [9.624, 7.906, 7.806], [9.611, 10.313, 11.125], [9.528, 9.351, 12.429], [6.382, 1.334, 15.703], [4.187, 9.887, 10.862], [0.422, 7.996, 5.44], [2.154, 0.727, 10.023], [6.689, 6.118, 11.002], [5.358, 6.403, 10.122], [3.931, 3.467, 7.35], [6.352, 2.299, 7.45], [4.395, 0.877, 6.539], [0.125, 0.099, 5.382], [2.744, 9.601, 5.589], [0.609, 8.924, 14.372], [1.547, 1.694, 11.127], [9.46, 7.758, 6.17], [0.01, 4.05, 13.466], [7.792, 2.586, 6.796], [8.871, 6.288, 5.95], [6.868, 4.204, 12.834], [3.409, 0.558, 14.55], [9.069, 5.815, 12.249], [8.246, 1.367, 5.807], [3.91, 8.597, 11.829], [8.867, 2.793, 8.008], [2.509, 1.857, 12.387], [2.251, 5.004, 8.881], [7.91, 5.144, 8.331], [9.64, 9.527, 14.037], [3.472, 9.816, 8.362], [10.271, 9.495, 9.882], [1.94, 2.312, 19.392], [1.154, 0.761, 16.704], [1.542, 9.501, 24.615], [8.388, 8.841, 14.746], [1.459, 8.715, 17.013], [5.796, 2.579, 20.74], [5.864, 5.976, 20.692], [6.785, 6.002, 24.617], [3.601, 4.832, 18.823], [3.287, 6.053, 21.007], [1.857, 7.75, 22.798], [9.6, 9.506, 24.565], [9.597, 6.01, 24.572], [5.677, 7.938, 15.843], [0.486, 2.455, 20.869], [5.638, 0.753, 24.186], [4.387, 4.26, 22.605], [8.229, 6.006, 23.096], [6.152, 0.956, 18.902], [4.755, 7.784, 20.436], [4.387, 0.753, 22.6], [7.113, 4.255, 22.802], [7.338, 5.906, 19.115], [7.112, 0.754, 22.801], [1.036, 4.16, 19.193], [4.343, 6.013, 24.563], [8.498, 6.034, 20.94], [9.573, 6.755, 15.949], [5.641, 4.254, 24.189], [4.761, 0.731, 20.419], [7.111, 7.755, 22.804], [4.701, 4.35, 20.465], [1.86, 0.753, 22.798], [9.639, 0.754, 22.611], [9.599, 2.504, 24.566], [6.786, 9.505, 24.618], [1.858, 4.257, 22.792], [2.975, 9.502, 23.082], [4.344, 9.505, 24.555], [9.845, 0.82, 20.492], [2.412, 9.449, 18.626], [0.395, 0.752, 24.192], [9.638, 4.257, 22.612], [5.637, 7.754, 24.19], [1.166, 6.126, 17.436], [0.395, 4.253, 24.193], [2.562, 2.759, 14.984], [0.392, 7.751, 24.196], [9.81, 2.771, 16.505], [1.541, 5.999, 24.616], [1.037, 0.378, 19.491], [1.542, 2.506, 24.609], [3.423, 0.875, 18.716], [3.269, 2.559, 20.85], [7.273, 2.594, 19.29], [2.978, 6.004, 23.084], [8.227, 9.504, 23.094], [4.344, 2.505, 24.554], [9.98, 4.22, 20.525], [6.786, 2.504, 24.613], [3.433, 7.643, 18.826], [7.129, 5.994, 17.006], [8.229, 2.504, 23.092], [9.821, 7.596, 20.569], [2.976, 2.506, 23.08], [8.644, 4.23, 19.028], [8.46, 2.451, 20.962], [9.64, 7.751, 22.612], [2.414, 2.865, 17.446], [2.012, 6.022, 19.346], [7.609, 7.156, 15.388], [4.387, 7.753, 22.602], [3.128, 1.37, 16.514], [4.498, 9.188, 15.041], [5.934, 10.472, 14.984], [0.87, 8.052, 19.339], [8.664, 2.424, 12.467], [5.009, 1.926, 16.403], [9.746, 0.918, 16.596], [8.954, 1.214, 18.732], [6.091, 7.563, 18.813], [5.847, 9.516, 20.567], [0.172, 1.02, 11.64], [8.939, 7.322, 18.731], [7.057, 6.574, 13.641], [7.328, 9.555, 18.519], [10.456, 7.719, 17.337], [4.813, 5.826, 16.982], [4.779, 8.877, 13.163], [5.311, 4.694, 15.076], [8.887, 9.477, 20.762], [3.7, 9.906, 16.762], [9.634, 0.576, 14.654], [0.544, 5.978, 20.81], [0.793, 4.294, 15.882], [3.289, 9.522, 20.73]]}, "structure_after_r2SCAN": {"cell_angstrom": [10.5, 10.5, 30.0], "elements": "O O O O Si Si O Si Si Si Si O O Si O O O O Si O O O Si O O O Si Si O Si Si Si Si O O O O Si O O O Si O Si O O O O Si O O O O O O Si Si O Si O O O O O Si O O O O Si O O Hf O O O O O O O O O O O O O O Hf O Hf O Hf O O Hf O O O O O Hf Hf O Hf O O O O O Hf O Hf Hf Hf O Hf O Hf O Hf O O O O O O Hf Hf Hf O Hf O O O Hf Hf Hf O O O O Hf Hf O Ta Ta O O La O Ta O O O O O O La Ta La O O O O O O La O", "tags": "111001101011111101001001001001000101011101111011100000110100111010100101112111121122211222112212121121212222222112221212121211122212112121121112111111111111111111111111", "positions_angstrom": [[1.227, 3.075, 10.407], [1.053, 6.455, 13.61], [3.086, 7.868, 14.779], [1.158, 9.436, 7.46], [10.282, 9.322, 8.266], [7.517, 5.709, 12.293], [4.761, 2.718, 13.218], [3.871, 9.848, 6.774], [3.38, 1.989, 13.647], [7.702, 5.45, 6.726], [3.646, 0.27, 9.612], [2.408, 8.442, 12.315], [1.078, 5.48, 11.258], [0.188, 5.446, 12.611], [4.352, 7.181, 11.087], [6.274, 4.275, 18.683], [6.388, 6.367, 6.526], [8.263, 0.575, 11.146], [8.786, 3.986, 9.119], [4.925, 8.612, 6.604], [10.228, 4.728, 9.11], [4.45, 1.598, 9.096], [5.206, 7.167, 7.287], [7.758, 1.002, 16.532], [5.641, 7.363, 8.852], [8.546, 9.056, 5.686], [1.824, 7.912, 13.75], [4.771, 2.083, 7.582], [7.656, 3.997, 5.991], [1.092, 4.598, 9.9], [1.164, 9.407, 5.848], [3.706, 4.853, 8.182], [9.131, 0.048, 6.089], [4.762, 5.016, 9.455], [3.899, 6.18, 7.247], [8.369, 3.568, 10.583], [9.299, 10.493, 7.719], [5.904, 3.634, 13.933], [6.967, 2.498, 14.535], [9.63, 9.523, 17.152], [9.624, 7.906, 7.806], [9.626, 10.267, 11.133], [9.655, 9.276, 12.413], [6.487, 1.34, 15.616], [4.21, 9.887, 10.841], [0.422, 7.996, 5.44], [2.152, 0.708, 9.996], [6.74, 6.119, 10.951], [5.384, 6.387, 10.106], [3.931, 3.467, 7.35], [6.352, 2.299, 7.45], [4.395, 0.877, 6.539], [0.125, 0.099, 5.382], [2.744, 9.601, 5.589], [0.705, 8.906, 14.374], [1.534, 1.68, 11.085], [9.46, 7.758, 6.17], [0.062, 4.064, 13.443], [7.792, 2.586, 6.796], [8.871, 6.288, 5.95], [6.926, 4.221, 12.771], [3.506, 0.56, 14.459], [9.141, 5.824, 12.197], [8.246, 1.367, 5.807], [3.961, 8.587, 11.791], [8.867, 2.793, 8.008], [2.514, 1.859, 12.331], [2.251, 5.004, 8.881], [7.91, 5.144, 8.331], [9.749, 9.523, 14.007], [3.472, 9.816, 8.362], [10.272, 9.478, 9.876], [2.136, 2.376, 19.286], [1.286, 0.808, 16.616], [1.783, 9.568, 24.494], [8.476, 8.876, 14.72], [1.623, 8.763, 16.924], [6.014, 2.632, 20.636], [6.066, 6.025, 20.572], [7.025, 6.069, 24.496], [3.771, 4.862, 18.72], [3.495, 6.117, 20.888], [2.097, 7.817, 22.677], [9.841, 9.572, 24.444], [9.837, 6.077, 24.451], [5.802, 7.949, 15.76], [0.687, 2.515, 20.749], [5.878, 0.82, 24.065], [4.628, 4.327, 22.484], [8.47, 6.073, 22.974], [6.335, 1.014, 18.789], [4.956, 7.838, 20.312], [4.628, 0.82, 22.479], [7.353, 4.322, 22.681], [7.515, 5.952, 18.994], [7.352, 0.821, 22.68], [1.225, 4.225, 19.097], [4.584, 6.08, 24.442], [8.7, 6.094, 20.824], [9.709, 6.781, 15.863], [5.882, 4.321, 24.068], [4.958, 0.789, 20.294], [7.352, 7.822, 22.683], [4.902, 4.395, 20.344], [2.101, 0.82, 22.677], [9.88, 0.821, 22.49], [9.839, 2.571, 24.445], [7.026, 9.572, 24.496], [2.098, 4.324, 22.671], [3.216, 9.569, 22.96], [4.584, 9.572, 24.434], [10.044, 0.884, 20.37], [2.585, 9.495, 18.512], [0.635, 0.819, 24.072], [9.879, 4.324, 22.492], [5.877, 7.821, 24.069], [1.337, 6.178, 17.333], [0.636, 4.32, 24.072], [2.682, 2.776, 14.889], [0.633, 7.818, 24.075], [9.923, 2.819, 16.361], [1.782, 6.066, 24.495], [1.225, 0.427, 19.392], [1.782, 2.573, 24.488], [3.594, 0.94, 18.599], [3.483, 2.62, 20.734], [7.462, 2.649, 19.172], [3.218, 6.071, 22.963], [8.468, 9.571, 22.973], [4.585, 2.572, 24.433], [10.174, 4.283, 20.404], [7.026, 2.571, 24.492], [3.618, 7.688, 18.709], [7.266, 5.999, 16.905], [8.47, 2.571, 22.971], [10.014, 7.653, 20.45], [3.217, 2.573, 22.958], [8.828, 4.285, 18.913], [8.669, 2.508, 20.837], [9.88, 7.818, 22.49], [2.55, 2.926, 17.335], [2.195, 6.086, 19.244], [7.727, 7.169, 15.301], [4.627, 7.82, 22.481], [3.242, 1.411, 16.407], [4.608, 9.193, 14.964], [6.044, 10.483, 14.89], [1.065, 8.108, 19.242], [8.685, 2.392, 12.446], [5.129, 1.955, 16.307], [9.875, 0.974, 16.508], [9.156, 1.278, 18.596], [6.288, 7.626, 18.71], [6.042, 9.576, 20.458], [0.166, 1.005, 11.606], [9.123, 7.364, 18.613], [7.141, 6.595, 13.57], [7.524, 9.599, 18.424], [10.612, 7.765, 17.222], [4.94, 5.837, 16.874], [4.865, 8.874, 13.1], [5.321, 4.688, 14.952], [9.09, 9.542, 20.651], [3.832, 9.953, 16.67], [9.756, 0.585, 14.568], [0.737, 6.044, 20.701], [0.911, 4.361, 15.773], [3.501, 9.578, 20.618]]}, "run_times": ["melt and quench of 2 cells with the learned potential PET-MAD, 64 runs (168 atoms): 2,310 to 6,753 s each on 4 vCPUs (AMD EPYC, Intel Xeon).", "r²SCAN relaxation, 128 runs (168 atoms): 128 to 709 s each on 16 vCPUs (AMD EPYC, Intel Xeon).", "HSE06 single point, 4 runs (168 atoms): 451 to 754 s each on 16 vCPUs (AMD EPYC)."]}